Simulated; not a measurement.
{"formula": "RhSb3", "space_group": "Im-3", "property": "the elastic constants, and the bulk, shear and Young's moduli", "method": {"name": "small strains, starting from the crystal as relaxed in revPBE+D3", "program": "our DFT code", "run_in": "revPBE+D3", "as_run": ["Our DFT code strained the relaxed crystal, in revPBE+D3."], "in_general": "The cell is strained slightly along each independent direction, its atoms are relaxed, and the elastic constants are read from the stresses, in the ground state's own method and magnetic order. The moduli are Hill's means for a dense polycrystal at 0 K. They say how a perfect crystal gives at first, and nothing of when it yields or breaks. Our DFT code, VASP or ABINIT gives the forces and stresses, and our own scripts fit the constants to them. Outside our DFT code they also relax the atoms, and they correct VASP's stress for its cutoff."}, "notes": ["Our DFT code strained the relaxed crystal, in revPBE+D3."], "values": {"bulk_modulus_in_GPa": 102, "shear_modulus_in_GPa": 56, "Young's_modulus_in_GPa": 142}, "structure": {"cell": {"a": 9.215}, "sites": [["Rh", "8c", 0.25, 0.25, 0.25], ["Sb", "24g", 0, 0.1542, 0.3402]], "relaxed_in": "revPBE+D3", "starting_structure": "a measured one from the Crystallography Open Database"}, "notes_on_the_results": {"notes": ["Elastic constants in GPa (atoms relaxed under strains of about 2%): C₁₁ = 197, C₁₂ = 54.6, C₄₄ = 48.0.", "A polycrystal, by Hill's mean: bulk modulus 102 GPa, shear modulus 56.2 GPa, Young's modulus 142 GPa, Poisson's ratio 0.27."]}, "run_times": {"this_calculation": ["Our DFT code, revPBE+D3 relaxation in a fixed cell for the elastic constants, 2 runs (16 atoms, 9×9×9 k-mesh, 6 steps): 3.9 to 4.6 min each on 16 vCPUs (Intel Xeon)."]}}